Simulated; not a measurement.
{"film": "amorphous InGaZnO₄ (cooled at 270 K/ps)", "defect": "one F in place of an O", "series": "F atoms in place of O in amorphous InGaZnO₄ (cooled at 270 K/ps), from site to site", "method": "Plane-wave PAW DFT in our DFT code, at the one k-point (¼, ¼, ¼) and at the film's own fixed lattice. r²SCAN found the structures, with the middle of a smooth cutoff at 330 eV in the searches and then at 540 eV. HSE06, DD-PBE0 and HISS are single points at those structures, at 510 eV. DD-PBE0 has 1/ε∞ = 0.279 of exact exchange, by the film's calculated ε∞, and HISS is a double range-separated hybrid. An even number of electrons was relaxed without spin, and then tested for a lower magnetic state in r²SCAN, but not in the hybrids. \"HSE06, relaxed\" is no single point, but has each structure converged again in HSE06. At each charge DFT relaxed starting structures about the site. Where a first round of those gave a form of the wanted sort, with an even number of electrons, a learned potential proposed more. The lowest form of that sort was taken, which needn't be the lowest in the cell. Where hops were searched, it then settled, step by step, into any lower minimum that it reaches with its charge kept, either over less than 0.2 eV or, if that minimum is no hop away, by a way no higher than its lowest hop. The film wasn't annealed about it. At +1 it's the ion F⁻ at the chosen O's site, or within 2.5 Å of it. At −1, r²SCAN searched for a form that traps two further electrons on metals, of which one lies within 4.2 Å of that site or of the ion. Where there is none, or the level (+1/−1) lies over the conduction edge, it's a shallow donor as far as this search shows, and any such trap is at most metastable. Its starts had the ion at or beside its site, so that form and level are for an ion that has had no time to diffuse away. Parting into a neutral vacancy and a distant ion is often lower, and is estimated apart, where both were calculated. That adds the vacancy's formation energy to that of the added ion that is its cell's lowest in r²SCAN, with no interaction or barrier. Charge 0 wasn't searched, since all three traps of one electron that we tested gave it to the band in a larger cell. A formation energy has the Fermi level at the same method's conduction edge, counts F from ½F₂ and O from ½O₂ at rest, and has Kumagai and Oba's correction for a charge's images. A level (q/q′) is the Fermi level at which those charges' lowest forms tie. Unless they say otherwise, levels are counted from the same method's conduction edge in the perfect cell, with its atoms at rest, so a positive one is in the band. The valence edge is that cell's highest filled level, and a level under it means that the holes would rather be in the band. Two charges' forms may lie at different places, and what is calculated from both then includes the energy of that move. The edges are from a 2×2×2 mesh through Γ. Electrons that spread over more than a quarter of the atoms are the band's, and give no value. Atoms' charges and spins, lengths and harmonic wavenumbers are r²SCAN's, the last with all but the defect's own atoms held. A free energy adds the ideal gases, those atoms' modes and an O₂'s spin states, less the chosen O's three modes for each O of the film that those atoms include or replace, and no other change in the film's vibrations or edges. To see whether the glass itself had relaxed, each of r²SCAN's forms was undone and relaxed, which can miss a gain. A form one hop away wasn't, and may include one. It's the end of a hop that was recorded, and others may end lower. In, Ga and Zn count as bonded to O, F or N within 2.65, 2.35 and 2.5 Å, and to Cl within 0.35 more. Two anions are bonded within 2.1 Å, or 2.3 with Cl. A metal's count of O leaves out an added O₂. Its bond to O is broken or made if it passes that length by 0.15 Å on both sides. Coordinates are in Å from the middle of the defect's anions, or from the O that has most of a lone hole, as are a form's distances to the chosen site and to other forms. The film's change leaves out any atom that is added or taken out, with its bonds.", "film's_making": "The film is modelled by 8 cubic, periodic and stoichiometric cells of 168 atoms, with no surface and no hydrogen of their own. A learned potential cooled each from a melt, at 270 K/ps from 1,900 to 700 K, at no pressure. r²SCAN relaxed the cells to zero pressure, though a cube keeps a shear stress of about 1 GPa, and aged them: it put a vacancy (neutral, and +2) or a proton at each O, or a hydride beside each metal atom, relaxed, undid that and relaxed again, and kept any form that was over 0.04 eV lower with no O–O or metal–metal bond. A wider search can still find lower ones. A sputtered or ALD film isn't made so, and its structure may differ.", "known_errors": "At 30 sites of ten such defects in three compositions, r²SCAN's search was repeated with up to twice the starts and other random shakes. Of their 55 forms, 51 kept their energy within 0.05 eV. The other four differed by 0.3 to 0.5 eV (20 to 35% of r²SCAN's mean gap), two each way, so a search can miss a lower form. The two that fell were among the five traps beside F or Cl, so the level (+1/−1) may well be too high, there by 0.15 eV. In cells four times as large, relaxed again in r²SCAN at the lower cutoff and with no new search, 55 formation energies moved by 0.13 eV, and 39 levels by 0.12 (root mean squares; both about 9% of that gap). Those of charged added O, of two holes and of two trapped electrons moved by up to 0.5. At the same structures, 16 r²SCAN levels differed in VASP by 0.04 eV, and 47 formation energies by 0.08 (root mean squares; 3 and 6% of that gap). From each method's conduction edge, 27 two-electron levels of added O, and of N, F or Cl in an O's place, lay on average 0.60 eV higher in r²SCAN than in the RPA with G₀W₀'s edge, and 0.42 higher in HSE06 (20 and 14% of G₀W₀'s gap). DD-PBE0's and HISS's differed from the RPA's by 2 and 4% of it (root mean squares).", "lab_check": "No energy or level of this defect in an amorphous film was compared with a measurement, so those and their trends with composition are unchecked. In crystals, the enthalpies of making ZnF₂ and GaF₃ from their metals' oxides and F₂, with O₂ given off, were compared with measured ones, at 298 K and with r²SCAN's harmonic modes. HSE06's were 2.5% off (0.05 eV for each F; a root mean square), within our bar of 0.2 eV, r²SCAN's and DD-PBE0's 3%, and HISS's 6%. In crystalline In₂O₃ and ZnO, r²SCAN's search found no form that traps further electrons. That agrees with measured films of In₂O₃ and (Mg,Zn)O, in which F is a shallow donor, though most of their F gives no carrier. HSE06's gap of amorphous InGaZnO₄ is 21% under measured ones, and DD-PBE0's and HISS's are 8 to 9% over.", "cell": {"atoms": "In24 Ga24 Zn24 O96", "side_Å": 13.05, "film's_density_g/cm³": 5.75}, "site": "cell 2, site 146 (InGaZn2), an O that was chosen at random, apart from its cell's others", "that_O_in_the_perfect_film": {"its_metals_(and_how_many_O_each_has)": "Ga at 1.84 Å (4 O), Zn at 1.98 Å (4 O), Zn at 2.15 Å (4 O), In at 2.20 Å (5 O)", "Bader_charge_e": -1.29, "electron's_potential_energy_over_the_mean_at_O_eV": -0.36, "atoms_within_3.5_Å_of_it_xyz": "O 0.00 0.00 0.00; Ga -1.14 0.29 1.42; Zn -1.02 -0.81 -1.49; Zn 1.98 -0.84 0.04; In 0.83 1.72 -1.09; O -1.31 1.18 -1.99; O 2.36 0.40 -1.39; O -2.79 0.47 0.47; O -1.28 -1.25 2.34; O 2.44 -0.19 1.73; O 1.31 2.73 0.70; O -1.37 1.82 2.44; Ga -2.71 1.75 -0.89; O 2.04 -2.57 -0.71; O -2.13 -2.36 -1.43"}, "cell's_gap_eV": {"r²SCAN": 1.41, "HSE06": 2.52, "DD-PBE0": 3.5, "HISS": 3.42, "HSE06, relaxed": 2.54}, "calculated_static_permittivity_in_the_correction": 12.3, "charges": [{"charge": "+1", "starting_structures": "26", "it_is": "a fluoride ion", "its_anions": [{"atom": "F", "its_metals_(and_how_many_O_each_has)": "Ga at 1.88 Å (3 O), Zn at 2.20 Å (3 O), Zn at 2.45 Å (3 O)", "Bader_charge_e": -0.79}], "from_the_chosen_site_Å": 0.11, "film's_change": {"furthest_move": "In by 0.62 Å", "move_over_0.5_Å": "1 In", "bonds_broken": "1 In–O and 1 Zn–O", "bonds_made": "1 In–O, 1 Ga–O and 1 Zn–O"}, "atoms_within_3.5_Å_xyz": "F 0.00 0.00 0.00; Ga -1.19 0.31 1.42; Zn -1.11 -0.70 -1.77; Zn 2.26 -0.94 -0.01; O -1.25 1.20 -2.04; In 1.44 1.92 -1.40; O -2.74 0.46 0.38; O -1.14 -1.24 2.30; O 2.40 0.18 -1.56; O 2.48 -0.19 1.64; O 1.54 2.76 0.49; O -1.30 1.86 2.36; Ga -2.66 1.76 -0.97; O -2.05 -2.31 -1.52; O 2.15 -2.63 -0.80", "its_own_atoms'_wavenumbers_cm⁻¹": [422, 260, 160], "formation_energy_eV": {"r²SCAN": -0.61, "HSE06": -0.35, "DD-PBE0": 0.07, "HISS": 0.1}, "of_which_the_images'_correction_in_r²SCAN_eV": 0.13, "to_add_for_a_free_energy_eV": {"against": "1 bar of F₂ and 0.2 bar of O₂", "100 °C": -0.08, "250 °C": -0.11, "400 °C": -0.14}}, {"charge": "−1", "starting_structures": "42, of which 27 shared their charge with a band, or had no bond to hold it", "it_is": "a fluoride ion, with two electrons trapped near it", "its_anions": [{"atom": "F", "its_metals_(and_how_many_O_each_has)": "Zn at 2.00 Å (3 O), Zn at 2.17 Å (3 O)", "Bader_charge_e": -0.82}], "trapped_electrons": {"of_the_highest_filled_level": "Ga with 3 O has 23% (and gains 0.67 e), In with 4 O has 15% (and gains 0.44 e)", "closest_of_those_metals": "Ga–In at 2.76 Å, against 3.49 in the perfect film"}, "from_the_chosen_site_Å": 1.57, "film's_change": {"furthest_move": "In by 0.53 Å", "move_over_0.5_Å": "1 In and 1 O"}, "atoms_within_3.5_Å_xyz": "F 0.00 0.00 0.00; Zn -1.16 0.66 -1.49; Zn 2.08 0.59 0.05; In -0.67 -1.41 2.17; Ga -1.04 2.12 1.38; O -1.25 0.57 2.37; O 2.48 -1.06 -0.81; O -2.33 -0.86 -1.54; O -1.04 -2.82 0.56; Zn 1.53 -1.09 -2.45; O -0.17 -0.10 -3.09; O 2.14 2.04 -1.21; O 2.40 1.34 1.74; In 0.57 3.27 -0.54; Ga -2.36 -2.41 -0.60", "its_own_atoms'_wavenumbers_cm⁻¹": [310, 217, 183], "trapped_electrons'_Kohn–Sham_level_from_the_conduction_edge_eV": {"r²SCAN": -0.59, "HSE06": -1.23, "DD-PBE0": -2.11, "HISS": -1.77, "HSE06, relaxed": -1.32}, "formation_energy_eV": {"r²SCAN": 0.62, "HSE06": 0.45, "DD-PBE0": 0.08, "HISS": 0.35, "HSE06, relaxed": 0.41}, "of_which_the_images'_correction_in_r²SCAN_eV": 0.11, "to_add_for_a_free_energy_eV": {"against": "1 bar of F₂ and 0.2 bar of O₂", "100 °C": -0.09}}], "between_the_charges'_forms_in_r²SCAN_Å": {"+1 and −1": 1.6}, "levels_from_the_conduction_edge_eV": {"(+1/−1)": {"r²SCAN": 0.61, "HSE06": 0.4, "DD-PBE0": 0.0, "HISS": 0.12}}, "stablest_of_these_charges_at_the_conduction_edge,_before_any_hop": {"r²SCAN": "+1", "HSE06": "+1", "DD-PBE0": "+1", "HISS": "+1"}, "those_methods_agree_on_it": true, "formation_energy_of_this_site's_bare_vacancy,_before_any_settling_elsewhere,_by_charge_eV": {"+2": {"r²SCAN": 4.24, "HSE06": 4.63, "DD-PBE0": 5.58, "HISS": 6.0, "HSE06, relaxed": 4.67}, "0": {"r²SCAN": 4.0, "HSE06": 3.84, "DD-PBE0": 3.91, "HISS": 4.32, "HSE06, relaxed": 3.83}}, "energy_of_filling_it_from_½F₂,_with_electrons_at_the_conduction_edge_eV": {"from charge 0 to +1": {"r²SCAN": -4.61, "HSE06": -4.19, "DD-PBE0": -3.84, "HISS": -4.22}, "from charge +2 to +1": {"r²SCAN": -4.85, "HSE06": -4.98, "DD-PBE0": -5.51, "HISS": -5.89}}, "if_it_parts_into_that_vacancy_and_a_distant_ion": {"added_ions_compared_in_this_cell": 2, "formation_energy_of_the_lowest_at_−1_eV": {"r²SCAN": -3.36, "HSE06": -3.2, "DD-PBE0": -3.63, "HISS": -3.58, "HSE06, relaxed": -3.26}, "its_sum_with_the_neutral_vacancy's_eV": {"r²SCAN": 0.65, "HSE06": 0.64, "DD-PBE0": 0.28, "HISS": 0.74, "HSE06, relaxed": 0.58}, "that_sum_over_the_searched_form_at_−1_eV": {"r²SCAN": 0.03, "HSE06": 0.19, "DD-PBE0": 0.2, "HISS": 0.39, "HSE06, relaxed": 0.17}, "level_(+1/−1)_with_that_sum,_from_the_conduction_edge_eV": {"r²SCAN": 0.63, "HSE06": 0.49, "DD-PBE0": 0.11, "HISS": 0.32}}, "notes": ["At charge +1, relaxing in HSE06 led to another structure, with a move of 0.6 Å, so that has no value.", "In r²SCAN, HSE06, DD-PBE0 and HISS it's a shallow donor here, unless the ion can leave its site behind, and this form at −1 is at most metastable."], "note_on_the_runs": "A run of rough relaxations has up to four, with the time of all and the steps of the longest.", "run_times": ["rough r²SCAN relaxations of a search, in our DFT code, 23 runs (168 atoms): 177 to 1,783 s each on 4 vCPUs (AMD EPYC, Intel Xeon).", "relaxations with a learned potential, and not DFT (168 atoms): 5 s on one shared H100.", "r²SCAN relaxation and single point, in our DFT code, 5 runs (168 atoms): 167 to 403 s each on 8 vCPUs (AMD EPYC, Intel Xeon).", "single points in HSE06, DD-PBE0, HISS, with the search for lower states, in our DFT code, 2 runs (168 atoms): 42 to 43 s each on one H100.", "HSE06 relaxation and single point, in our DFT code, 2 runs (168 atoms): 27 to 33 s each on one H100.", "r²SCAN force constants by finite differences, in our DFT code, 3 runs (168 atoms): 221 to 435 s each on 8 vCPUs (AMD EPYC, Intel Xeon).", "the molecule F₂ in each method, with its modes, in our DFT code (2 atoms): 166 s on 8 vCPUs (AMD EPYC).", "the molecule O₂ in each method, in our DFT code (2 atoms): 69 s on one H200.", "rough r²SCAN relaxations of a search, in our DFT code (168 atoms): 31 s on 8 vCPUs (AMD EPYC).", "single points in HSE06, DD-PBE0, HISS, with the search for lower states, in our DFT code (168 atoms): 40 s on one H200.", "HSE06 relaxation and single point, in our DFT code (168 atoms): 22 s on one H200.", "single points in r²SCAN, HSE06, DD-PBE0, HISS, with the search for lower states, in our DFT code (168 atoms): 123 s on one H200.", "single points in HSE06, with the search for lower states, in our DFT code (168 atoms): 35 s on one H200."]}